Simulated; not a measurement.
{"formula": "PdGeSeS2", "space_group": "C2/m", "property": "point defect", "of": {"defect": "Ni on Pd's site"}, "method": {"name": "r²SCAN+rVV10 supercell at one k-point, searched from several starting structures in PBEsol, corrected for its size, and set against HSE06's band edges", "program": "VASP 6.6.1, with our DFT code for the band edges and the permittivity, and pydefect 0.10.1 for the correction", "known_error": "Twenty-nine levels of Ti to Cu, nearly all in tetrahedral semiconductors, were 0.2 eV from measured ones on average, but both in gaps of over 3.5 eV were 0.8 too high, and localised holes were up to 0.8 eV too deep; formation energies were 0.5 eV off for Schottky and Frenkel pairs, nearly all in halides, and a like calculation of neutral oxygen vacancies was 0.8 eV off."}, "notes": ["Charges from +2 to −2 were calculated, in a supercell of 50 atoms whose images lie 10.1 Å apart. There, at one mean-value k-point, away from Γ, VASP relaxed 22 defect structures with PBEsol, and then, with r²SCAN+rVV10, the best at each charge that the defect held. A relaxation stops, often at its first step in the second functional, once it is predicted to gain under 4 meV more in the first or 8 meV in the second, and that gain is counted. One that runs out of steps may have up to 50 meV left. The size correction (after Kumagai and Oba) uses a static permittivity of 6.4 to 11.7 by axis.", "An electron that might trap itself beside it wasn't sought. Only the nearest neighbours are listed, so longer bonds may be left out.", "The remaining notes are on the crystal's structure and ground state.", "The gap in r²SCAN+rVV10 is typically 20 to 30% too narrow, by our tests."], "values": {"host_band_gap_eV": 2.04, "stable_charges": [1, 0], "transition_levels": [{"charges": "+1/0", "above_valence_band_eV": 0.16, "below_conduction_band_eV": 1.89, "kind": "hole localised at the defect"}], "formation_energy_with_fermi_level_at_valence_band_top_eV": {"+1": 0.18, "0": 0.34}, "formation_energy_with_fermi_level_in_mid_gap_eV": 0.34, "growth_for_these_energies": {"favours_the_defect": "most", "chemical_potentials_from_elements_at_0_K_eV": {"Ni": -0.78, "Pd": -0.64}, "in_equilibrium_with": ["solid PdGeS₃ from the Materials Project", "solid GeS₂ from the Materials Project", "solid Ni₃S₄ from the Materials Project", "solid PdGeS (structure by analogy)"]}, "capture_of_a_carrier": {"charge_before": 1, "captures": "electron", "zero_phonon_line_eV": 1.89, "relaxation_energy_eV": 0.18, "mean_phonon_energy_meV": 19, "huang_rhys_factor": 9.3, "classical_barrier_to_nonradiative_capture_eV": 4.05, "emission_peak_if_radiative_eV": 1.71, "emission_width_at_300_K_eV": 0.23}}, "structure": {"cell": {"a": 14.324, "b": 3.502, "c": 9.364, "beta": 107.33}, "sites": [["Pd", "4i", 0.1174, 0, 0.4823], ["Ge", "4i", 0.4152, 0, 0.1904], ["Se", "4i", 0.4118, 0, 0.7071], ["S", "4i", 0.1294, 0, 0.9646], ["S", "4i", 0.3251, 0, 0.3476]], "relaxed_in": "r²SCAN+rVV10", "starting_structure": "a calculated one from the Open Quantum Materials Database"}, "ground_state": {"method": "r²SCAN+rVV10", "program": "our DFT code", "energy_above_hull_meV_per_atom": 2, "magnetic_order": "none"}, "notes_on_the_results": {"notes": ["Aligned by the mean electrostatic potential, HSE06's valence-band top lies 0.46 eV below r²SCAN+rVV10's, and its conduction-band bottom 0.34 eV above r²SCAN+rVV10's, whose gap is 1.24 eV with the supercell's settings. Unless it is said below, a deep level stays put while those edges move, so its depth changes by that edge's shift.", "At the level (+1/0) the hole is localised on a single Ni (one with 2 S and 2 Se neighbours). Its energy is taken from the orbital that it empties, in the distorted cell with that orbital filled, since r²SCAN would spread it out, and moves with the valence-band top from r²SCAN to HSE06.", "At a charge of 0, it has 2 S at 2.20 Å and 2 Se at 2.33 Å, where Pd had 2 S at 2.34 Å and 2 Se at 2.44 Å. At a charge of +1 the defect has the localised hole. 69% of its orbital is on one Ni, with 15% on one Pd nearby. The Ni's 2 bonds to S, of 2.20 Å, lengthen by 0.03 Å, and its 2 bonds to Se, of 2.33 Å, lengthen by 0.05 Å.", "These energies put the crystal 2 meV per atom above its competing phases of other formulas, which is within the functional's error, so it is taken as level with them, which narrows the chemical potentials' range or fixes them.", "At a charge of +1 the defect can capture an electron from the conduction-band bottom, which frees 1.89 eV. The atoms then move, by 3.3 amu^½ Å in mass-weighted distance, and give 0.18 eV to phonons, so the emission peaks at 1.71 eV. Of that relaxation, 0.03 eV is the correction for the cell's size, mostly for the ions' polarisation beyond it. The motion and its forces are only those within the cell. By the forces that set off that motion, the phonons' mean energy is 19 meV, and so the Huang–Rhys factor is 9.3. That makes the band 0.14 eV wide at half its height in the cold, and 0.23 eV at 300 K. The two states' parabolas cross 4.1 eV up, which is the classical barrier to capture without light. Any error in HSE06's gap passes into these energies. Stiff modes rule the phonons' mean energy, so the Huang–Rhys factor is a lower bound. This isn't the light of a transition within Ni's own d or f shells, which wasn't calculated. In our tests in GaN, this method's emission peaks were 0.15 to 0.9 eV too low.", "Where Ni has a partly filled d or f shell, its levels are less sure, since r²SCAN misplaces such a shell. At a charge of +1 a state with one unpaired electron lay lowest in PBEsol, but had some of its charge in a band. So the one that was kept, with three unpaired electrons, may be an excited state, and that charge more stable than it seems."]}, "run_times": {"this_property": ["Our DFT code, r²SCAN single point, 2 runs (10 atoms): 11 s (60 k-points) and 23 s (225 k-points) on 4 vCPUs (AMD EPYC).", "Our DFT code, r²SCAN single point with band energies (10 atoms, 60 k-points, bands at 104 k-points): 9 s on 16 vCPUs (AMD EPYC).", "Our DFT code, r²SCAN single point with band energies, 2 runs (10 atoms, 60 k-points): 13 s (bands at 26 k-points) and 16 s (bands at 32 k-points) on 4 vCPUs (AMD EPYC).", "Our DFT code, HSE06 single point with band energies (10 atoms, 60 k-points, bands at 5 k-points): 2.2 min on 16 vCPUs (Intel Xeon).", "Our DFT code, r²SCAN single point with band energies (10 atoms, 96 k-points, bands at 4 k-points): 10 s on 4 vCPUs (Intel Xeon).", "Our DFT code, r²SCAN DFPT Γ-point phonons, permittivity and Born charges with their ground state (10 atoms, 60 k-points, further k-points of its own for the field's response): 56 s on 16 vCPUs (Intel Xeon).", "pydefect, finite-size charge corrections, 26 runs: 2 to 6 s each on 4 vCPUs, summing to 67 s.", "Its runs, timed or not, include those on the perfect crystal, and any on an element, but not those behind its hull of competing phases."]}}